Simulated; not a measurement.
{"formula": "Mo2Co3Rh3", "space_group": "Pm", "property": "relaxed structure and formation energy", "method": {"name": "r²SCAN", "program": "dft", "known_error": "On magnetic metals in our tests, it missed measured formation enthalpies by 0.08 eV per atom and volumes by 2% on average. Its competing phases and elements may have used any of our builds. Put on one zero, their energies agreed within 0.13 meV per atom in nine of ten, but about one magnetic run in fifty ended in another state."}, "notes": ["A learned potential took the relaxation's first steps, and DFT finished it. No distortion of lower symmetry was looked for, except any that an order of spins or orbitals brings, so the crystal may be unstable against one.", "The hull is built from a list of measured and predicted phases of these elements, in the same method. Most of those were relaxed by a learned potential and then loosely by DFT, which in a few left the potential's cell as it was.", "In our tests the cohesive energies of 22 transition metals missed by 0.4 eV per atom on average, and a compound carries its elements' errors in proportion.", "The states at the Fermi level are averaged over about 0.1 eV.", "A label such as Mo1 counts that element's sites, in the structure's order.", "The formation energy is relative to bcc Mo, ferromagnetic fcc Co (lower in r²SCAN than its usual form) and fcc Rh.", "Our list of phases has no other structure of this formula, so none was compared.", "r²SCAN puts the magnetic metals Cr, Fe and Co too low in energy beside many of their compounds, so one that has been made can seem unstable, most of all where that element is among its competing phases. In our tests, the formation energies of CoSb, Co₂P, Zr₂Co, HfCo₂, FeGe, FeSi and Cr₃Si lay about 0.1 to 0.2 eV per atom above measured ones, but those of Pt's alloys with Cr or Fe (CrPt₃, FePt, FePt₃ and Fe₃Pt) lay about as far below.", "r²SCAN can give a metal moments that are too large, or that the real one lacks, and can choose the wrong order."], "values": {"formation_energy_eV_per_atom": -0.077, "energy_above_hull_meV_per_atom": 67, "cohesive_energy_eV_per_atom": 5.3, "band_gap_eV": 0.0, "states_at_fermi_level_per_eV_per_atom": 0.61, "unenhanced_sommerfeld_coefficient_mJ_per_K2_per_mol_of_atoms": 1.43, "density_g_per_cm3": 10.84, "volume_Å3_per_atom": 12.98, "magnetic_order": "antiferromagnetic", "kind_of_order_is_decided_in_this_method": true, "net_moment_μB_per_formula_unit": 0.0, "dimensions_of_bonding": 3, "is_polar": true, "nearest_neighbours_Å": {"Mo–Co": 2.55, "Co–Co": 2.56, "Mo–Rh": 2.56, "Co–Rh": 2.58}, "neighbours": {"Mo1 and Mo2": "6 Co at 2.55 to 2.74 Å and 6 Rh at 2.56 to 2.75 Å [anticuboctahedron]", "Co1": "4 Mo (1 at 2.55, 2 at 2.61 and 1 at 2.74 Å), 4 Co (2 at 2.56, 1 at 2.62 and 1 at 2.71 Å) and 4 Rh (1 at 2.61, 2 at 2.66 and 1 at 2.69 Å) [anticuboctahedron]", "Co2": "6 Rh at 2.58 to 2.65 Å, 2 Co at 2.62 and 2.71 Å and 4 Mo (2 at 2.62, 1 at 2.64 and 1 at 2.66 Å) [anticuboctahedron]", "Co3": "2 Co at 2.56 Å, 4 Mo (1 at 2.57, 2 at 2.61 and 1 at 2.73 Å) and 6 Rh at 2.58 to 2.71 Å [anticuboctahedron]", "Rh1 and Rh3": "4 Mo at 2.58 to 2.75 Å, 6 Co at 2.58 to 2.70 Å and 2 Rh at 2.61 to 2.69 Å [anticuboctahedron]", "Rh2": "4 Mo (1 at 2.56, 2 at 2.64 and 1 at 2.73 Å), 4 Co (2 at 2.58, 1 at 2.62 and 1 at 2.71 Å) and 4 Rh (1 at 2.61, 2 at 2.67 and 1 at 2.69 Å) [anticuboctahedron]"}, "shortest_distances_of_other_pairs_Å": {"Mo–Mo": 3.69}, "lowest_mixture_of_other_formulas": [{"formula": "MoRh2", "space_group": "Pnma", "share_of_atoms": 0.562, "formation_energy_eV_per_atom": -0.256, "structure_is_from": "Alexandria"}, {"formula": "Co", "share_of_atoms": 0.375}, {"formula": "Mo", "share_of_atoms": 0.062}], "energy_above_that_mixture_meV_per_atom": 67}, "structure": {"cell": {"a": 5.298, "b": 4.258, "c": 5.287, "beta": 119.51}, "sites": [["Mo", "1a", 0, 0, 0], ["Mo", "1b", 0.3376, 0.5, 0.6798], ["Co", "1a", 0.0113, 0, 0.5232], ["Co", "1a", 0.5043, 0, 0.0119], ["Co", "1b", 0.8482, 0.5, 0.6716], ["Rh", "1a", 0.5148, 0, 0.5162], ["Rh", "1b", 0.3389, 0.5, 0.1648], ["Rh", "1b", 0.8374, 0.5, 0.1777]], "relaxed_in": "r²SCAN", "before_relaxation": {"source": "a calculated one from the Open Quantum Materials Database", "space_group": "Pm", "cell": {"a": 5.332, "b": 4.236, "c": 5.334, "beta": 119.6}, "sites": [["Mo", "1a", 0, 0, 0], ["Mo", "1b", 0.3293, 0.5, 0.6821], ["Co", "1a", 0.0061, 0, 0.5211], ["Co", "1a", 0.5013, 0, 0.01], ["Co", "1b", 0.8445, 0.5, 0.6766], ["Rh", "1a", 0.5134, 0, 0.5171], ["Rh", "1b", 0.3397, 0.5, 0.1731], ["Rh", "1b", 0.8358, 0.5, 0.183]]}}, "run_times": {"relaxation_and_ground_state": ["The learned potential PET-OMat, first guess at the structure, which DFT may not use (8 atoms): 6 s on 4 vCPUs (Intel Xeon).", "r²SCAN single point, 2 runs (8 atoms): 13 s (420 k-points, light settings) and 14 s (90 k-points, spin-polarised) on 4 vCPUs (AMD EPYC).", "r²SCAN single point, 29 runs (spin-polarised): from 13 s (8 atoms, 480 k-points, light settings) to 1.7 min (16 atoms, 240 k-points, light settings) on 16 vCPUs (AMD EPYC), summing to 18 min.", "r²SCAN relaxation, 3 runs (spin-polarised, 5 steps): from 23 s (8 atoms, 392 k-points) to 88 s (16 atoms, 180 k-points) on 16 vCPUs (AMD EPYC), summing to 2.6 min.", "r²SCAN single point with band energies (16 atoms, 420 k-points, bands at 312 k-points, spin-polarised): 1.9 min on 16 vCPUs (AMD EPYC).", "Together these used 6.0 vCPU-hours."]}}